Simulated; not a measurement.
{"formula": "CuBe2GaSe4", "space_group": "I-42m", "property": "surface energy and band edges", "of": {"face": "(0 0 1)", "termination": "half a plane of Be, with 2 Se at 1.23 Å beneath it as cut"}, "method": {"name": "r²SCAN on a slab, with HSE06 for the band edges that are marked so", "program": "dft", "known_error": "In our tests on ten faces, ionisation energies were on average 0.4 eV off in HSE06 and 0.8 in r²SCAN, and up to 1.1 and 1.7 too low (MgO), and seven faces' affinities 0.3 and 0.4 eV off on average, and up to 0.9 and 1.2; the surface energy is untested."}, "notes": ["The cut leaves half of one plane on each side, and a face that ends in a whole plane can have very different values.", "The cut breaks 13.9 Be–Se (2.26 Å) bonds per nm², for the two new faces together.", "The slab is bare and stoichiometric. A learned potential (PET-OMat) chose its cut and starting positions, from which r²SCAN relaxed it, with its middle held. A reconstruction may have been missed.", "The remaining notes are on the crystal's structure and ground state.", "r²SCAN puts Cu's and Ag's filled d levels too high, so such a compound's gap is typically 0.6 to 1.1 eV too narrow, and can close."], "caution": "Some of these results are doubtful; see the notes after them.", "structure": {"cell": {"a": 5.37, "c": 10.769}, "sites": [["Cu", "2a", 0, 0, 0], ["Be", "4d", 0, 0.5, 0.25], ["Ga", "2b", 0, 0, 0.5], ["Se", "8i", 0.248, 0.248, 0.1355]], "relaxed_in": "r²SCAN", "starting_structure": "a calculated one, made by putting other elements into a structure from the Materials Project or the Crystallography Open Database and relaxing it with the learned potential PET-OMat", "slab": {"atoms": 32, "thickness_A": 21.5, "surface_cell": {"a": 5.37, "b": 5.37, "gamma": 90.0}}}, "values": {"surface_energy_J_per_m2": 0.69, "ionisation_energy_eV": 5.12, "electron_affinity_eV": 3.12, "ionisation_energy_hse06_eV": 5.66, "electron_affinity_hse06_eV": 2.88, "gap_at_face_eV": 2.0, "tensile_surface_stress_averaged_over_directions_N_per_m": -0.6, "outer_atoms_move_out_from_slab_middle_A": {"Be": -1.22}}, "ground_state": {"method": "r²SCAN", "program": "dft", "energy_above_hull_meV_per_atom": 26, "magnetic_order": "none"}, "notes_on_the_results": {"notes": ["Relaxing moves Be atoms by up to 1.2 Å, so the values are of a face that has rearranged, and may no longer end as it was cut."]}, "run_times": {"this_property": ["The learned potential PET-OMat, first guess at the structure, which DFT may not use (8 atoms): 11 s on 4 vCPUs (AMD EPYC).", "The learned potential PET-OMat, screening and relaxations of candidate slabs, 3 runs (at most 128 atoms): from 72 s (1 face) to 4.8 min (13 faces) on 16 vCPUs (AMD EPYC), summing to 7.5 min.", "r²SCAN single point, 4 runs (cell with vacuum): from 21 s (40 atoms, 16 k-points) to 75 s (80 atoms, 8 k-points) on 16 vCPUs (AMD EPYC), summing to 2.4 min.", "r²SCAN single point, 7 runs: from 9 s (8 atoms, 80 k-points) to 48 s (32 atoms, 16 k-points, cell with vacuum) on 4 vCPUs (AMD EPYC), summing to 3.1 min.", "r²SCAN single point, 2 runs: 7 s (8 atoms, 112 k-points) and 42 s (24 atoms, 16 k-points, cell with vacuum) on 4 vCPUs.", "r²SCAN relaxation in a fixed cell (24 atoms, 9 k-points, cell with vacuum, 6 steps): 63 s on 4 vCPUs (Intel Xeon Platinum 8488C).", "r²SCAN relaxation in a fixed cell, 5 runs (cell with vacuum): from 15 s (24 atoms, 9 k-points, 5 steps) to 58 s (80 atoms, 6 k-points, 4 steps) on 16 vCPUs (AMD EPYC), summing to 2.4 min.", "r²SCAN single point with band energies, 3 runs (cell with vacuum): from 37 s (32 atoms, 16 k-points, bands at 28 k-points) to 2.9 min (80 atoms, 8 k-points, bands at 18 k-points) on 16 vCPUs (AMD EPYC), summing to 4.1 min.", "r²SCAN single point with band energies (8 atoms, 75 k-points, bands at 1 k-point): 7 s on 4 vCPUs (AMD EPYC).", "HSE06 single point with band energies (8 atoms, 75 k-points, bands at 3 k-points): 24 s on 16 vCPUs (AMD EPYC).", "HSE06 single point, 3 runs (cell with vacuum): from 29 s (24 atoms, 4 k-points) to 93 s (48 atoms, 3 k-points) on 16 vCPUs (AMD EPYC), summing to 2.8 min.", "Together these used 5.6 vCPU-hours.", "These runs were for 3 cuts of its faces together."]}}